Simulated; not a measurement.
{"formula": "PdPt4Zn5", "space_group": "P4/mmm", "property": "optical response and colour of a metal", "method": {"name": "r²SCAN", "program": "dft", "known_error": "In our tests on 21 metals, its reflectance near 633 nm missed the measured one by 4 percentage points in the median, but by 19 to 28 in copper, TiN and AuAl₂, and in an earlier test by 38 in VN."}, "notes": ["The spectrum is that of independent particles, without local fields or spin–orbit coupling. The free electrons' damping isn't calculated, but taken as 0.1 eV. The transitions between bands are smeared by 0.1 eV, and their lifetimes, which would smooth peaks and dips, are left out.", "A reflectance is a flat surface's at normal incidence, and the colour is that of its mirror reflection in daylight. They and ε are means over polarisations. The film is free-standing and has that mean ε, and the sunlight is AM1.5G. The sphere is far smaller than the wavelength, and a value for a range is a mean over photon energy.", "The lowest plasmon is taken as the first energy at which ε₁ rises through zero with an ε₂ under 2, or under 5 if that zero is sharp. The strongest peak of energy loss can lie far higher. Over 8 eV ε₁ often grazes zero, so the plasmon can be many eV wide, and another zero could have counted. Its energy hasn't been tested against measurement."], "values": {"unscreened_plasma_energy_of_free_electrons_eV": 7.21, "least_unscreened_plasma_energy_over_polarisations_eV": 6.64, "polarisation_of_plasmon_and_onset": "along c", "lowest_plasmon_eV": 16.16, "interband_onset_eV": null, "reflectance_percent": {"450 nm": 52, "550 nm": 57, "633 nm": 60, "650 nm": 60}, "permittivity_at_633_nm": {"ε1": -5.5, "ε2": 14}, "interband_ε2": {"0.5 eV": 18, "0.75 eV": 14, "1 eV": 15, "1.25 eV": 12, "1.5 eV": 13, "2 eV": 13, "3 eV": 9.8, "5 eV": 6.6}, "plasmonic_quality_−ε1/ε2_at_633_nm": 0.39, "colour_CIELAB": {"L*": 80, "a*": 0, "b*": 5, "C*": 5}, "sunlight_absorbed_by_an_opaque_piece_percent": 34, "daylight_through_a_10_nm_film_percent": 32, "width_of_hyperbolic_range_eV": 0.0, "absorption_of_a_small_sphere_in_water_um2_per_um3": {"400 to 700 nm": 21, "700 to 1350 nm": 5.7}, "mean_interband_ε2_from_800_to_2500_nm": 14}, "structure": {"cell": {"a": 2.86, "c": 17.228}, "sites": [["Pd", "1a", 0, 0, 0], ["Pt", "2g", 0, 0, 0.1981], ["Pt", "2g", 0, 0, 0.3994], ["Zn", "1d", 0.5, 0.5, 0.5], ["Zn", "2h", 0.5, 0.5, 0.0987], ["Zn", "2h", 0.5, 0.5, 0.2991]], "relaxed_in": "r²SCAN", "starting_structure": "a calculated one from the Alexandria database"}, "ground_state": {"method": "r²SCAN", "program": "dft", "energy_above_hull_meV_per_atom": 3, "magnetic_order": "none"}, "notes_on_the_results": {"notes": ["The free electrons' plasma energy is 7.21 eV (6.6 across c and 8.2 along c). The plasmon is given for light polarised along c, where the crystal conducts best. That polarisation's ε₁ first rises through zero at 4.69 eV, but with an ε₂ of 5.2 that is too damped to count as a plasmon. The lowest zero that is sharp, or has little loss, is the plasmon at 16.16 eV.", "For light polarised along c, the ε₂ of the transitions between bands is already over 1 at 0.3 eV, the lowest energy that is looked at, so no onset is given. A clear window, in which it stays under 1 just above the plasmon, is looked for only where the plasmon lies under 5 eV.", "At 633 nm, by axis, ε is −1.1 + 16i across c and −14 + 9.7i along c. Depending on the polarisation, it reflects 52% across c and 77% along c, a contrast of 25 points.", "The absorption of a small sphere of it in water has no strong, clear peak between 0.5 and 5 eV, but rises to 55 μm² per μm³ by 5 eV. The sphere's plasmon needs ε₁ near −3.5 and a small ε₂.", "From 4.09 eV to 4.69 eV, ε₁ is negative for one polarisation and positive for another, and that is the widest of several such stretches. But to count as hyperbolic it has to be larger in size than ε₂ in both, and no such range is 0.05 eV wide. Within that stretch it comes nearest at 4.52 eV, where ε is 0.81 + 7.0i across c and −0.61 + 5.2i along c."]}, "run_times": {"this_property": ["r²SCAN single point with independent-particle optics (10 atoms, 484 k-points, 242-point k-mesh for the optics, 147 bands, k·p interpolation between the k-points): 67 s on 4 vCPUs (AMD EPYC)."]}}